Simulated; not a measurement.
{"formula": "Sc2RhCu", "space_group": "Pmma", "property": "electric field gradients and quadrupole couplings", "method": {"name": "r²SCAN", "program": "dft", "known_error": "In our tests on 74 crystals, 83 quadrupole couplings of various elements lay typically 10% from the measured ones, and within 25% four times in five, though small ones can be far off."}, "notes": ["The gradients are for atoms at rest. Vzz is the tensor's principal value of largest size. A coupling is the size of eQVzz/h, for the isotope's tabulated quadrupole moment Q (Stone, IAEA, INDC(NDS)-0833, 2021). A site's number counts its element's sites in the structure's order."], "caution": "Some of these results are doubtful; see the notes after them.", "values": {"sites": {"Sc1": {"Vzz_1e21_V_per_m2": -1.05, "asymmetry": 0.48, "isotope": "45Sc", "quadrupole_coupling_size_MHz": 5.58, "highest_NQR_line_MHz": 1.17}, "Sc2": {"Vzz_1e21_V_per_m2": -1.31, "asymmetry": 0.16, "isotope": "45Sc", "quadrupole_coupling_size_MHz": 6.98, "highest_NQR_line_MHz": 1.49}, "Rh": {"Vzz_1e21_V_per_m2": -0.49, "asymmetry": 0.05}, "Cu": {"Vzz_1e21_V_per_m2": 0.44, "asymmetry": 0.32, "Vzz_axis": "along a", "isotope": "63Cu", "quadrupole_coupling_size_MHz": 2.32, "highest_NQR_line_MHz": 1.18}}}, "structure": {"cell": {"a": 4.564, "b": 3.198, "c": 9.197}, "sites": [["Sc", "2e", 0.25, 0, 0.121], ["Sc", "2e", 0.25, 0, 0.6258], ["Rh", "2f", 0.25, 0.5, 0.8719], ["Cu", "2f", 0.25, 0.5, 0.3644]], "relaxed_in": "r²SCAN", "starting_structure": "a calculated one from the Alexandria database"}, "ground_state": {"method": "r²SCAN", "program": "dft", "energy_above_hull_meV_per_atom": 1, "magnetic_order": "none"}, "notes_on_the_results": {"notes": ["At Cu, a coarser mesh of k-points changes the gradient by 8%.", "By Löwdin's projections, Cu's d orbitals hold 9.69 electrons, and dxy + dx²−y² − (dxz + dyz)/2 − dz² is 0.00, with z along the axis of Vzz. These counts move charge from anions to cations, so they compare only between sites with like neighbours, and to about 0.03 electron. A positive imbalance makes Vzz more positive, but uneven p orbitals, which aren't counted, often outweigh it.", "At Sc1, Sc2 and Rh, a coarser mesh of k-points may change the gradient by up to a quarter, or by 0.04 × 10²¹ V/m² where it is small.", "The remaining notes are on the crystal's structure and ground state.", "Learned potentials relaxed some other structures of this formula and put them higher, and DFT didn't calculate them, so one may still be lower."]}, "run_times": {"this_property": ["r²SCAN single point with electric field gradients, 2 runs (8 atoms): 12 s (1,400 k-points) and 22 s (2,808 k-points) on 16 vCPUs (AMD EPYC).", "r²SCAN single point (8 atoms, 640 k-points): 36 s on 4 vCPUs (AMD EPYC).", "Together these used 11 vCPU-minutes."]}}